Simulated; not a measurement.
{"formula": "TiFe3Ni12", "space_group": "P4/mmm", "property": "magnetic ground state among collinear orders", "method": {"name": "r²SCAN", "program": "dft", "known_error": "On metals of V to Ni other than oxides and halides in our tests, it told rightly whether a magnet has a net moment or is an antiferromagnet in 82 of 96, made strong magnets' net moments 14% too large on average, and gave moments to 13 of 22 that have no magnetic order. Its competing phases and elements may have used any of our builds. Put on one zero, their energies agreed within 0.13 meV per atom in nine of ten, but about one magnetic run in fifty ended in another state."}, "notes": ["The moments are spins alone, and a site's is that within a sphere whose radius is about 0.4 of its atom's shortest bond.", "A label such as Fe1 counts that element's sites, in the structure's order.", "Moments that are too large can reverse the polarisation's sign, as they do in iron.", "r²SCAN puts the magnetic metals Cr, Fe and Co too low in energy beside many of their compounds, so one that has been made can seem unstable, most of all where that element is among its competing phases.", "In our tests r²SCAN made most magnetic metals' net moments too large, a few by over half. A weak moment can be several times too large, and even a large one may not be real."], "caution": "Some of these results are doubtful; see the notes after them.", "values": {"magnetic_order": "ferromagnetic", "kind_of_order_is_decided_in_this_method": false, "net_moment_μB_per_formula_unit": 16.3, "magnetisation_T": 1.08, "site_moments_μB": {"Ti": -0.12, "Fe1": 3.23, "Fe2": 3.25, "Ni1": 0.18, "Ni2": 0.78, "Ni3": 0.76, "Ni4": 0.49, "Ni5": 0.82}, "spin_polarisation_at_fermi_level_percent": -61, "list_of_orders": [{"order": "parallel spins", "energy_meV_per_magnetic_atom": 0}, {"order": "spins opposed in none of the Fe1–Fe2 pairs at 3.49 Å, none of the Fe1–Fe1 pairs at 3.53 Å and all of the Fe2–Fe2 pairs at 7.16 Å", "energy_meV_per_magnetic_atom": 1.3}, {"order": "spins opposed in half of the Fe1–Fe2 pairs at 3.49 Å, none of the Fe1–Fe1 pairs at 3.53 Å and all of the Fe2–Fe2 pairs at 7.16 Å", "energy_meV_per_magnetic_atom": 45}, {"order": "spins opposed in all of the Fe1–Fe2 pairs at 3.49 Å, none of the Fe1–Fe1 pairs at 3.53 Å and none of the Fe2–Fe2 pairs at 7.16 Å", "energy_meV_per_magnetic_atom": 76}]}, "structure": {"cell": {"a": 3.528, "c": 14.142}, "sites": [["Ti", "1a", 0, 0, 0], ["Fe", "1b", 0, 0, 0.5], ["Fe", "2g", 0, 0, 0.2531], ["Ni", "1c", 0.5, 0.5, 0], ["Ni", "1d", 0.5, 0.5, 0.5], ["Ni", "2h", 0.5, 0.5, 0.2518], ["Ni", "4i", 0, 0.5, 0.1288], ["Ni", "4i", 0, 0.5, 0.3761]], "relaxed_in": "r²SCAN", "starting_structure": "a calculated one from the Alexandria database"}, "ground_state": {"method": "r²SCAN", "program": "dft", "energy_above_hull_meV_per_atom": 17}, "notes_on_the_results": {"notes": ["By their coarse meshes of k-points, the list's energies can be several meV off.", "The polarisation is averaged over about 0.1 eV, and is negative since it favours the minority spin.", "The magnetic order is undecided, since the lowest states are too close to rank with confidence. One of them has opposed spins and no net moment, and the values are for another.", "This is the lowest state found from 17 collinear starts. The list's distances and energies, per magnetic atom, are from rougher runs with fewer k-points, on the structure relaxed from parallel spins. With the two compared states relaxed and with the full k-points, the best other state lies 1.8 meV per magnetic atom higher. The list leaves out further states, from +60 up. The atoms that count as magnetic here are all of the Fe and 7/12 of the Ni."]}}